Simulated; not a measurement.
{"formula": "AgCdGaTe3", "space_group": "Cm", "property": "surface energy and band edges", "of": {"face": "(1 0 0)", "terminations": ["AgTe, with GaTe at 2.12 Å beneath it as cut", "CdTe, with GaTe at 2.23 Å beneath it as cut"]}, "method": {"name": "r²SCAN+rVV10 on a slab", "program": "dft"}, "notes": ["The cut breaks 3.5 Ag–Te (2.78 Å) and 3.5 Cd–Te (2.80 Å) bonds per nm², for the two new faces together.", "The slab's two sides differ, so its energy and stress are their means, and any pair of numbers is in the order of the terminations.", "The slab is bare and stoichiometric. A learned potential (PET-OMat) chose its cut.", "The values leave out spin–orbit coupling.", "The remaining notes are on the crystal's structure and ground state.", "The ground state's two gaps alone don't show whether spin–orbit coupling has inverted the bands.", "r²SCAN+rVV10 puts Cu's and Ag's filled d levels too high, so such a compound's gap is typically 0.6 to 1.1 eV too narrow, and can close.", "With spin–orbit coupling a gap in r²SCAN+rVV10 is usually too narrow, unless the bands are inverted, so it needn't be nearer the real one than the gap without."], "caution": "Some of these results are doubtful; see the notes after them.", "structure": {"cell": {"a": 14.825, "b": 4.427, "c": 6.43, "beta": 115.76}, "sites": [["Ag", "2a", 0, 0, 0], ["Cd", "2a", 0.3273, 0, 0.3238], ["Ga", "2a", 0.6592, 0, 0.6402], ["Te", "2a", 0.1593, 0, 0.8831], ["Te", "2a", 0.5006, 0, 0.2534], ["Te", "2a", 0.8247, 0, 0.59]], "relaxed_in": "r²SCAN+rVV10", "starting_structure": "a calculated one, made by putting other elements into a structure from the Materials Project or the Crystallography Open Database and relaxing it with the learned potential PET-OMat", "slab": {"atoms": 18, "thickness_A": 20.0, "surface_cell": {"a": 4.43, "b": 6.43, "gamma": 90.0}}}, "values": {"mean_surface_energy_J_per_m2": null, "ionisation_energy_eV": null, "electron_affinity_eV": null}, "ground_state": {"method": "r²SCAN+rVV10", "program": "dft", "energy_above_hull_meV_per_atom": 22, "magnetic_order": "none"}, "notes_on_the_results": {"notes": ["As cut, the slab seems to have an electric field inside, from a polar cut or from charge that passes between its sides, and it wasn't relaxed. Another termination of this face needn't have one. Such a field tilts a slab's levels, and makes its energy depend on its thickness. So its figures are unreliable, and none is given as a value."], "on_the_method": {"known_error": "None applies, since it gives no value."}}, "run_times": {"this_property": ["The learned potential PET-OMat, first guess at the structure, which DFT may not use (6 atoms): 9 s on 4 vCPUs (Intel Xeon).", "The learned potential PET-OMat, screening and relaxations of candidate slabs, 4 runs (at most 128 atoms): from 34 s (1 face) to 4.3 min (15 faces) on 16 vCPUs, summing to 6.8 min.", "r²SCAN+rVV10 relaxation in a fixed cell (30 atoms, 8 k-points, cell with vacuum, 6 steps): 3.4 min on 4 vCPUs (Intel Xeon 6975P-C).", "r²SCAN+rVV10 single point, 4 runs: from 22 s (6 atoms, 240 k-points) to 9.5 min (6 atoms, 1,170 k-points) on 4 vCPUs, summing to 11 min.", "r²SCAN+rVV10 relaxation in a fixed cell, 4 runs (cell with vacuum): from 24 s (18 atoms, 15 k-points, 5 steps) to 96 s (48 atoms, 8 k-points, 6 steps) on 16 vCPUs (AMD EPYC), summing to 3.8 min.", "r²SCAN+rVV10 single point, 14 runs: from 13 s (12 atoms, 96 k-points) to 3.1 min (48 atoms, 49 k-points, cell with vacuum) on 16 vCPUs (AMD EPYC), summing to 15 min.", "r²SCAN+rVV10 single point, 3 runs: from 25 s (6 atoms, 168 k-points) to 37 s (18 atoms, 15 k-points, cell with vacuum) on 4 vCPUs (AMD EPYC), summing to 93 s.", "r²SCAN+rVV10 single point with band energies, 2 runs (cell with vacuum): 2.2 min (48 atoms, 15 k-points, bands at 17 k-points) and 2.7 min (24 atoms, 91 k-points, bands at 32 k-points) on 16 vCPUs (AMD EPYC).", "r²SCAN+rVV10 single point with band energies, 2 runs (6 atoms, bands at 1 k-point): 9 s (72 k-points) and 16 s (135 k-points) on 4 vCPUs (AMD EPYC).", "HSE06 single point with band energies, 2 runs (6 atoms, 72 k-points): 18 s (bands at 1 k-point) and 24 s (bands at 5 k-points) on 16 vCPUs (AMD EPYC).", "HSE06 single point (6 atoms, 72 k-points): 50 s on 16 vCPUs (Intel Xeon).", "HSE06 single point, 2 runs (cell with vacuum): 83 s (18 atoms, 15 k-points) and 2.9 min (30 atoms, 6 k-points) on 16 vCPUs (AMD EPYC).", "Together these used 11 vCPU-hours.", "These runs were for 5 cuts of its faces together."]}}